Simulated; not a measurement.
{"formula": "GaSe", "space_group": "P-6m2", "property": "point defect", "of": {"defect": "Sb on Se's site", "site": ["Se", "2i", "2/3", "1/3", 0.1478]}, "method": {"name": "HSE06 supercell at one k-point, with the atoms held where r²SCAN+rVV10 left them after a search in PBEsol, and corrected for its size", "program": "VASP 6.6.1, with our DFT code for the band gap and the permittivities, and pydefect 0.10.1 for the correction", "known_error": "Only two deep acceptors' levels were checked, which were 0.06 and 0.13 eV deeper than measured."}, "notes": ["Only the nearest neighbours are listed, so longer bonds may be left out.", "The remaining notes are on the crystal's structure and ground state.", "The gap in r²SCAN+rVV10 is typically 20 to 30% too narrow, by our tests."], "values": {"host_band_gap_eV": 1.84, "stable_charges": [0, -1], "transition_levels": [{"charges": "0/-1", "above_valence_band_eV": 0.27, "below_conduction_band_eV": 1.58}]}, "structure": {"cell": {"a": 3.755, "c": 16.06}, "sites": [["Ga", "2g", 0, 0, 0.0757], ["Ga", "2h", "1/3", "2/3", 0.4243], ["Se", "2g", 0, 0, 0.3523], ["Se", "2i", "2/3", "1/3", 0.1478]], "relaxed_in": "r²SCAN+rVV10", "starting_structure": "a measured one from the Crystallography Open Database"}, "ground_state": {"method": "r²SCAN+rVV10", "program": "our DFT code", "energy_above_hull_meV_per_atom": 0, "magnetic_order": "none"}, "notes_on_the_results": {"notes": ["Charges from +1 to −1 were calculated, in a supercell of 56 atoms whose images lie 9.9 Å apart. There, at one mean-value k-point, away from Γ, VASP relaxed eight defect structures with PBEsol, and then, with r²SCAN+rVV10, the best at each charge that the defect held. A relaxation stops, often at its first step in the second functional, once it is predicted to gain under 4 meV more in the first or 8 meV in the second, and that gain is counted. One that runs out of steps may have up to 50 meV left. The size correction (after Kumagai and Oba) uses a static permittivity taken as 6.1 to 10.4 by axis. In our DFT code's perturbation theory with r²SCAN a polar vibration is too near zero in frequency to fix the permittivity, and that vibration is taken as real and very soft. Of two sites it is on the one that is lowest at a charge of −1, by 0.06 eV in PBEsol. Its other charges were started only there, and on another site its levels may differ.", "VASP then ran HSE06 on three of the defect's structures and on the perfect cell, with the atoms held. Those are the states that were stable in r²SCAN or might become so, and the hybrid hasn't tested any other charge. The valence-band top is the perfect cell's highest level, moved by r²SCAN's step from its k-point to the true top, and the gap of 1.8 eV is HSE06's by our DFT code.", "As the Fermi level rises through the gap, the defect's charge goes from 0 to −1. (0/−1) lies 0.27 eV above the valence-band top and 1.58 eV below the conduction-band bottom. No positive state was found to be stable in the gap (though the crossing (+1/0) lies only 0.24 eV inside the valence band).", "Counting from the valence-band top, the study from r²SCAN+rVV10's energies, in the same gap, has (0/−1) at 0.21 eV.", "At a charge of −1, it has 3 Ga at 2.58 Å, where Se had 3 Ga at 2.46 Å, and lies 0.3 Å off the site. At a charge of 0, with one unpaired electron and 42% of the atoms' spin on one Sb, it has 3 Ga at 2.58 Å, where Se had 3 Ga at 2.46 Å."]}, "run_times": {"this_property": ["Our DFT code, r²SCAN single point, 2 runs (8 atoms): 8 s (72 k-points) and 13 s (300 k-points) on 4 vCPUs (AMD EPYC).", "Our DFT code, r²SCAN single point with band energies, 3 runs (8 atoms): from 9 s (128 k-points, bands at 4 k-points) to 17 s (72 k-points, bands at 56 k-points) on 4 vCPUs (AMD EPYC), summing to 36 s.", "Our DFT code, HSE06 single point with band energies (8 atoms, 98 k-points, bands at 3 k-points): 63 s on 16 vCPUs (AMD EPYC).", "Our DFT code, r²SCAN DFPT Γ-point phonons, permittivity and Born charges with their ground state (8 atoms, 128 k-points, 432-point k-mesh for the density and further k-points of its own for the field's response): 59 s on 16 vCPUs (AMD EPYC).", "pydefect, finite-size charge corrections, 9 runs: 2 s each on 4 vCPUs, summing to 18 s.", "Its runs, timed or not, include those on the perfect crystal, and the semilocal search for the defect's structures."]}}